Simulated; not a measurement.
{"formula": "SrCu6Al6", "space_group": "Immm", "property": "plasma frequency and Fermi velocity", "method": {"name": "r²SCAN", "program": "The DFT code and BoltzTraP2 26.3.1", "known_error": "In our tests on 28 metals, its plasma frequencies missed the measured ones by 13% in the median and were mostly too high, most of all in the magnets Fe and FeSn, at 1.7 and 2.6 times the measured."}, "notes": ["BoltzTraP2 interpolated the bands from 4508 irreducible k-points. The sums over the Fermi surface are at 300 K, without spin–orbit coupling. The plasma frequency is Drude's, unscreened. All electrons are taken to have one mean free path λ, which isn't calculated. Correlations that make electrons heavier are left out."], "structure": {"cell": {"a": 5.02, "b": 8.691, "c": 8.831}, "sites": [["Sr", "2a", 0, 0, 0], ["Cu", "4h", 0, 0.2636, 0.5], ["Cu", "8k", 0.25, 0.25, 0.25], ["Al", "4g", 0, 0.3491, 0], ["Al", "4i", 0, 0, 0.3525], ["Al", "4j", 0.5, 0, 0.2129]], "relaxed_in": "r²SCAN", "starting_structure": "a calculated one from the Alexandria database"}, "values": {"plasma_frequency_eV": 5.03, "rms_fermi_velocity_1e5_m_per_s": 7.16, "resistivity_times_mean_free_path_1e-16_ohm_m2": 14.6, "lowest_plasma_frequency_eV": 4.55, "highest_plasma_frequency_eV": 5.8, "resistivity_times_mean_free_path_along_best_axis_1e-16_ohm_m2": 11.3, "resistivity_times_mean_free_path_along_worst_axis_1e-16_ohm_m2": 17.2}, "ground_state": {"method": "r²SCAN", "program": "dft", "energy_above_hull_meV_per_atom": 78, "magnetic_order": "none"}, "notes_on_the_results": {"notes": ["The plasma frequency is 5.80 eV along a, 4.65 along b and 4.55 along c, with a root mean square of 5.03. On their own k-mesh, these sums have 0.28 states per eV and atom at the Fermi level.", "The resistivity times λ is 11.3 × 10⁻¹⁶ Ω m² along a, 16.9 along c and 17.2 along b, with a harmonic mean of 14.6."]}, "run_times": {"this_property": ["r²SCAN single point with band energies, 14 runs (13 atoms, 256 k-points): from 10 s (bands at 72 k-points) to 30 s (bands at 901 k-points) on 16 vCPUs, summing to 4.9 min.", "BoltzTraP2, band interpolation and Boltzmann transport, 4 runs (13 atoms, 6 bands): from 9 s (72 irreducible k-points) to 13 s (1,245 irreducible k-points) on 4 vCPUs (AMD EPYC), summing to 45 s.", "BoltzTraP2, band interpolation and Boltzmann transport (13 atoms, 6 bands, 4,508 irreducible k-points): 78 s on 32 vCPUs (AMD EPYC).", "Together these used 2.0 vCPU-hours."]}}